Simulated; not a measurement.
{"material": "amorphous SiO₂/largely crystalline HfO₂ with an oxide layer of 75% Sr and 25% Pr", "family": "dipole layers between amorphous silica and largely crystalline hafnia", "design": {"dopant": "Sr", "codopant": "Pr", "share": 25}, "added_cations_1e14_per_cm2": {"Pr": 1.81, "Sr": 5.44}, "method": "Learned potentials made this structure. NEP89 quenched the two films, and PET-MAD relaxed them, and then, with every mass set to 25 u, melted the middle of the stack at 5000 K, held it at 3200 K for 4.5 ps, cooled it to 1400 K in 9 ps and then to 100 K, and relaxed it. r²SCAN in our DFT code at 500 eV (PAW, Γ point, dipole correction) then relaxed it for up to 12 steps, towards 0.12 eV/Å. Atoms tagged 0 stayed where the potentials put them, and those tagged 2 moved as one body. The undoped stacks' and crystalline oxides' values were calculated beforehand in our DFT code, with the same PAW files. A threshold shift is the vacuum step of a blank, which is the same stack with a layer of HfO₂, less this stack's. The learned potential is poor for open 4f shells, so it melted La in place of Pr, and only the DFT relaxation tells the two apart. There Pr is trivalent, with its 4f electrons held in the core, so their levels are left out of the gap.", "check_against_measurements": "This method missed its check: for six elements, differences between mean shifts were 0.32 V off, where 0.25 was allowed and predicting no change gives 0.44. That supports a large change's direction, and not its size. The other quantities are unchecked. No measured shift was compared for Pr. Measured with Sr alone, in other stacks: the most negative of five caps of unknown dose (Kirsch et al., Applied Physics Letters, 2008), whose shifts were 0.25 to 0.6 V in size (Sivasubramani et al., VLSI Symposium 2007).", "limits": "There is no silicon channel, gate metal or fixed charge, and the layer was put at the interface by hand. The potentials have no explicit long-range electrostatics. PET-MAD's energies favour large dipoles more than r²SCAN's do, so it probably exaggerates differences between layers. The slab's free faces can set its gap. The melt's height is fixed by an assumed volume for each oxide, which the added thickness mostly repeats.", "note": "This is one small glass. Its step scatters from glass to glass by 0.6 to 1.2 V, depending on the layer, so only the mean of many is a prediction. A state's shares are as our DFT code divides it among the atoms, and another division would give other shares.", "caution": "Some of these results are doubtful; see the notes after them.", "zero_of_the_shifts": "The blank only adds HfO₂ to HfO₂, which should shift nothing, yet its vacuum step lies 0.26 ± 0.05 V from that of the stack with no layer, for an unknown cause. So the zero of these shifts is unsure by about that much, and those from the blank were mostly more negative than the measured ones.", "threshold_shift_of_all_cells_V": {"mean": -0.888, "standard_error": 0.077, "cells": 127, "mean_from_the_stack_with_no_layer": -0.621}, "r2SCAN": {"vacuum_step_hafnia_less_silica_eV": 0.335, "slab_gap_eV": 3.288, "highest_filled_state_shares": {"Si": 0.0, "O": 0.9, "Hf": 0.02, "Sr": 0.03, "Pr": 0.05}, "lowest_empty_state_shares": {"Si": 0.33, "O": 0.64, "Hf": 0.0, "Sr": 0.02, "Pr": 0.01}, "threshold_shift_V": -2.176, "largest_force_left_eV_per_angstrom": 0.47, "dopants": {"Pr": {"effective_coordination_number": 4.38, "oxygen_bond_angstrom": 2.357, "share_of_its_oxygens_on_Si": 0.55, "share_of_its_oxygens_on_Hf": 0.27}, "Sr": {"effective_coordination_number": 4.47, "oxygen_bond_angstrom": 2.462, "share_of_its_oxygens_on_Si": 0.33, "share_of_its_oxygens_on_Hf": 0.56}}, "Si_O_Si_bridges": 44, "oxygens_on_one_Si": 7, "O_O_bonds": 0}, "structure_from_the_learned_potentials": {"cell_angstrom": [10.5, 10.5, 29.0], "elements": "Si O O O O Si Si O O O Si O Si O O Si Si O Si Si O O O O O O O Si O O Si O O O O O O O Si O Si Si O O Si O Si O O O O Si O O O O Si O O O Si O O Si O O Si O O Si Si Si O O O O Hf O O Hf Hf O O O O O Hf O O O O O Hf O O O Hf O O O O O O Hf O O Hf Hf Hf O O O O O Hf O O Hf Hf Hf O O Hf O O Hf O O O O Hf Hf O O Hf O Hf O Hf Hf O Hf Hf O O Sr Sr O O O Sr Sr Sr O Sr Pr O O Pr O O", "tags": "11111010010010001101010101001101001111001001101010010010000111100101101111211121121112111212112221221111212212122111111222222121212211222212222211111111111111111", "positions_angstrom": [[5.443, 1.526, 12.838], [6.698, 8.044, 12.298], [1.936, 8.167, 11.161], [0.412, 4.59, 12.239], [8.537, 0.078, 13.227], [1.683, 9.349, 5.764], [9.282, 6.671, 9.402], [3.358, 4.165, 8.36], [4.925, 0.256, 5.522], [9.043, 6.717, 10.89], [9.61, 0.079, 5.948], [5.833, 0.377, 7.989], [2.927, 1.714, 11.15], [0.012, 7.313, 8.641], [5.95, 8.423, 5.192], [5.747, 9.278, 8.258], [8.558, 2.674, 9.821], [1.601, 2.642, 11.079], [7.364, 8.308, 6.036], [7.032, 4.187, 11.945], [2.105, 6.207, 7.608], [2.308, 4.09, 14.144], [8.967, 1.576, 5.77], [8.195, 4.777, 12.82], [4.511, 8.769, 7.313], [5.666, 8.984, 9.859], [7.072, 8.589, 7.62], [4.584, 9.181, 5.719], [8.993, 1.471, 10.827], [2.498, 0.211, 11.618], [1.116, 0.447, 8.069], [4.041, 2.119, 12.227], [8.209, 4.13, 6.461], [3.106, 8.949, 5.041], [1.065, 6.479, 13.915], [2.731, 5.676, 12.055], [5.871, 5.389, 11.879], [5.354, 1.25, 14.41], [8.014, 2.541, 6.693], [8.266, 6.064, 8.361], [5.66, 6.784, 12.718], [0.682, 6.831, 7.236], [0.907, 7.991, 6.158], [10.457, 9.799, 11.689], [6.473, 9.325, 11.253], [1.533, 2.036, 8.054], [8.989, 0.097, 11.717], [8.243, 2.182, 8.264], [1.399, 5.041, 9.819], [2.145, 10.183, 7.076], [6.48, 2.259, 6.285], [1.412, 9.697, 10.985], [10.131, 0.107, 7.506], [10.202, 5.732, 6.58], [7.991, 9.651, 10.804], [7.892, 6.78, 5.867], [8.597, 5.654, 6.811], [3.987, 2.076, 7.094], [8.492, 9.428, 5.629], [7.348, 3.579, 10.43], [0.683, 3.944, 10.784], [3.549, 6.548, 9.782], [9.87, 3.65, 9.878], [5.31, 1.259, 6.726], [0.48, 10.253, 5.07], [3.559, 1.826, 9.656], [3.064, 2.584, 8.292], [1.23, 10.208, 9.477], [5.788, 0.106, 12.027], [2.675, 5.5, 8.927], [3.108, 7.028, 11.285], [1.665, 5.175, 13.188], [3.509, 4.144, 16.636], [7.321, 4.106, 16.456], [1.965, 9.338, 22.145], [8.945, 0.267, 18.197], [7.143, 9.418, 18.388], [7.207, 7.995, 20.007], [8.964, 9.338, 22.144], [3.711, 9.292, 18.194], [1.949, 6.886, 19.855], [3.715, 9.012, 23.958], [3.671, 7.975, 19.802], [5.56, 8.084, 18.137], [0.192, 0.429, 20.231], [1.961, 1.366, 21.944], [0.19, 4.429, 18.407], [0.182, 5.491, 20.258], [3.786, 5.492, 20.326], [5.464, 4.087, 22.144], [0.536, 4.57, 16.507], [8.965, 4.09, 22.147], [5.48, 6.853, 19.814], [5.362, 0.142, 18.249], [3.714, 1.319, 23.898], [0.213, 6.571, 23.908], [3.716, 10.451, 22.427], [8.847, 5.589, 18.261], [7.215, 6.57, 23.903], [1.966, 4.09, 22.142], [10.315, 2.061, 15.304], [7.188, 0.164, 20.206], [3.717, 0.18, 20.284], [5.414, 1.532, 19.749], [0.217, 3.76, 23.957], [1.62, 8.083, 18.137], [5.464, 7.866, 23.534], [0.213, 10.453, 22.428], [7.249, 4.098, 18.509], [7.213, 3.76, 23.959], [1.466, 2.836, 18.55], [0.214, 9.014, 23.957], [8.962, 1.366, 21.947], [7.147, 2.658, 20.038], [3.872, 4.231, 18.575], [5.551, 5.463, 18.321], [3.69, 2.692, 19.942], [8.79, 1.466, 19.821], [8.906, 6.869, 19.843], [8.964, 7.866, 23.534], [8.966, 6.618, 21.95], [3.716, 6.57, 23.906], [5.464, 2.615, 23.533], [5.462, 1.365, 21.947], [0.214, 1.32, 23.9], [2.106, 1.396, 19.814], [7.212, 9.011, 23.958], [1.971, 0.115, 18.246], [5.462, 6.613, 21.95], [0.178, 8.1, 20.229], [8.964, 2.615, 23.533], [1.963, 7.867, 23.537], [9.183, 3.053, 18.662], [7.235, 5.445, 20.288], [0.215, 5.205, 22.435], [5.465, 9.337, 22.142], [3.715, 5.204, 22.432], [7.215, 1.319, 23.904], [0.159, 9.384, 18.705], [7.215, 5.202, 22.432], [1.963, 6.618, 21.953], [1.964, 2.615, 23.53], [7.216, 10.453, 22.43], [3.714, 3.761, 23.958], [9.014, 8.249, 18.245], [5.309, 3.89, 15.125], [5.267, 9.301, 14.872], [5.498, 2.922, 18.219], [5.618, 6.611, 14.306], [3.545, 8.81, 16.334], [9.276, 4.283, 14.913], [2.19, 6.464, 16.169], [8.344, 0.809, 15.539], [8.909, 6.738, 14.944], [7.232, 6.78, 16.479], [9.458, 7.412, 13.128], [6.426, 2.836, 12.711], [7.167, 9.357, 16.365], [1.758, 2.536, 15.933], [2.086, 5.486, 18.455], [4.337, 7.614, 12.141]]}, "structure_after_r2SCAN": {"cell_angstrom": [10.5, 10.5, 29.0], "elements": "Si O O O O Si Si O O O Si O Si O O Si Si O Si Si O O O O O O O Si O O Si O O O O O O O Si O Si Si O O Si O Si O O O O Si O O O O Si O O O Si O O Si O O Si O O Si Si Si O O O O Hf O O Hf Hf O O O O O Hf O O O O O Hf O O O Hf O O O O O O Hf O O Hf Hf Hf O O O O O Hf O O Hf Hf Hf O O Hf O O Hf O O O O Hf Hf O O Hf O Hf O Hf Hf O Hf Hf O O Sr Sr O O O Sr Sr Sr O Sr Pr O O Pr O O", "tags": "11111010010010001101010101001101001111001001101010010010000111100101101111211121121112111212112221221111212212122111111222222121212211222212222211111111111111111", "positions_angstrom": [[5.438, 1.715, 12.737], [6.517, 8.216, 12.247], [1.779, 8.192, 11.134], [0.176, 4.593, 12.057], [8.435, -0.2, 13.157], [1.683, 9.349, 5.764], [9.201, 6.822, 9.375], [3.358, 4.165, 8.36], [4.925, 0.256, 5.522], [8.877, 7.012, 10.829], [9.61, 0.079, 5.948], [5.833, 0.377, 7.989], [2.898, 1.749, 11.15], [0.012, 7.313, 8.641], [5.95, 8.423, 5.192], [5.747, 9.278, 8.258], [8.504, 2.729, 9.824], [1.55, 2.631, 11.054], [7.364, 8.308, 6.036], [6.925, 4.448, 11.887], [2.105, 6.207, 7.608], [1.769, 4.083, 14.15], [8.967, 1.576, 5.77], [7.979, 5.245, 12.781], [4.511, 8.769, 7.313], [5.591, 9.005, 9.837], [7.072, 8.589, 7.62], [4.584, 9.181, 5.719], [8.828, 1.57, 10.927], [2.483, 0.236, 11.641], [1.116, 0.447, 8.069], [3.987, 2.27, 12.202], [8.209, 4.13, 6.461], [3.106, 8.949, 5.041], [0.593, 6.558, 13.743], [2.499, 5.747, 12.19], [5.702, 5.58, 11.751], [5.371, 1.232, 14.249], [8.014, 2.541, 6.693], [8.266, 6.064, 8.361], [5.479, 6.954, 12.648], [0.682, 6.831, 7.236], [0.907, 7.991, 6.158], [10.403, 9.92, 11.637], [6.412, 9.484, 11.179], [1.533, 2.036, 8.054], [8.902, 0.111, 11.667], [8.243, 2.182, 8.264], [1.391, 5.007, 9.776], [2.145, 10.183, 7.076], [6.48, 2.259, 6.285], [1.366, 9.748, 10.992], [10.131, 0.107, 7.506], [10.202, 5.732, 6.58], [7.933, 9.724, 10.668], [7.892, 6.78, 5.867], [8.597, 5.654, 6.811], [3.987, 2.076, 7.094], [8.492, 9.428, 5.629], [7.398, 3.785, 10.422], [0.63, 3.912, 10.689], [3.467, 6.534, 9.863], [9.889, 3.557, 9.722], [5.31, 1.259, 6.726], [0.48, 10.253, 5.07], [3.547, 1.826, 9.658], [3.064, 2.584, 8.292], [1.248, 10.231, 9.473], [5.802, 0.389, 11.762], [2.675, 5.5, 8.927], [2.918, 7.037, 11.33], [1.253, 5.214, 13.156], [2.262, 4.792, 16.689], [6.16, 4.738, 16.554], [0.738, 9.904, 22.162], [7.744, 0.774, 18.207], [5.899, 9.924, 18.385], [5.998, 8.543, 19.976], [7.736, 9.904, 22.161], [2.485, 9.812, 18.149], [0.738, 7.466, 19.892], [2.488, 9.578, 23.975], [2.458, 8.54, 19.809], [4.311, 8.63, 18.134], [-1.013, 0.986, 20.238], [0.734, 1.931, 21.961], [-1.017, 4.949, 18.489], [-1.034, 6.038, 20.307], [2.518, 6.068, 20.34], [4.237, 4.652, 22.161], [-0.662, 4.913, 16.559], [7.738, 4.656, 22.164], [4.252, 7.414, 19.82], [4.149, 0.681, 18.199], [2.487, 1.885, 23.915], [-1.014, 7.137, 23.926], [2.489, 11.017, 22.444], [7.702, 6.118, 18.318], [5.988, 7.136, 23.92], [0.738, 4.656, 22.159], [9.218, 2.446, 15.299], [5.947, 0.698, 20.201], [2.504, 0.717, 20.277], [4.194, 2.065, 19.73], [-1.01, 4.326, 23.974], [0.446, 8.719, 18.173], [4.237, 8.431, 23.551], [-1.014, 11.019, 22.445], [6.002, 4.664, 18.568], [5.986, 4.326, 23.976], [0.337, 3.429, 18.627], [-1.014, 9.579, 23.974], [7.735, 1.932, 21.964], [5.907, 3.186, 20.028], [2.612, 4.802, 18.625], [4.309, 5.987, 18.4], [2.498, 3.236, 19.981], [7.555, 1.979, 19.835], [7.711, 7.417, 19.882], [7.736, 8.432, 23.552], [7.738, 7.183, 21.967], [2.489, 7.136, 23.923], [4.237, 3.18, 23.55], [4.235, 1.931, 21.964], [-1.013, 1.886, 23.917], [0.921, 1.934, 19.846], [5.985, 9.577, 23.975], [0.786, 0.762, 18.175], [4.235, 7.179, 21.967], [-1.033, 8.666, 20.26], [7.737, 3.18, 23.55], [0.736, 8.433, 23.555], [8.004, 3.586, 18.759], [6.037, 6.007, 20.306], [-1.012, 5.771, 22.452], [4.238, 9.902, 22.159], [2.488, 5.769, 22.45], [5.988, 1.885, 23.922], [-1.057, 9.955, 18.743], [5.988, 5.768, 22.449], [0.736, 7.183, 21.97], [0.737, 3.181, 23.547], [5.988, 11.019, 22.448], [2.487, 4.327, 23.975], [7.858, 8.76, 18.25], [4.124, 4.472, 15.301], [4.235, 9.558, 14.921], [4.245, 3.472, 18.197], [5.39, 6.748, 14.225], [2.347, 9.359, 16.266], [8.073, 4.506, 15.088], [0.548, 7.077, 16.2], [7.644, 0.713, 15.326], [8.731, 7.236, 15.236], [6.715, 7.311, 16.41], [9.059, 7.587, 13.131], [6.391, 3.068, 12.659], [6.07, 9.689, 16.371], [0.625, 3.014, 16.153], [0.804, 6.092, 18.465], [4.118, 7.735, 12.136]]}, "notes_on_the_results": {"known_limit": "Where our DFT code holds a lanthanide's 4f shell in the core, it uses pslibrary's PAW files with an added f projector. That projector was set by agreement with VASP, so a repeat in VASP isn't wholly independent. "}, "run_times": ["melt and quench of 2 cells with the learned potential PET-MAD, 64 runs (161 atoms): 2,069 to 5,123 s each on 4 vCPUs (AMD EPYC, Intel Xeon).", "r²SCAN relaxation in our DFT code, 127 runs (161 atoms): 134 to 1,292 s each on 16 vCPUs (AMD EPYC, Intel Xeon).", "HSE06 single point in our DFT code, 4 runs (161 atoms): 418 to 782 s each on 16 vCPUs (AMD EPYC, Intel Xeon)."]}